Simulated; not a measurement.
{"formula": "SrCdMnF6", "space_group": "P4_2nm", "property": "refractive index and optical absorption", "method": {"name": "r²SCAN+U by independent particles, moved to HSE06's gap, without excitons, local fields, phonons or spin–orbit coupling", "program": "dft", "known_error": "We have no test on magnets, and in our tests on 54 other crystals with direct gaps over 1.2 eV, it missed the refractive index measured below the gap by 3% on average."}, "notes": ["In a magnet one shift for all transitions is crude, and those within an ion's own shell, which colour many such crystals, are missing.", "The onsets share the error of HSE06's gap. We have no test on such magnets, and in our tests on 44 magnetic insulators of 3d metals HSE06 missed the measured gap by 0.7 eV on average.", "The remaining notes are on the crystal's structure and ground state.", "In our tests on five chlorides and bromides, the gap in r²SCAN with a U was up to 1.5 eV too narrow. We have tested no fluoride, whose gap may be several eV too narrow.", "r²SCAN+U can choose the wrong magnetic order, or give one to a crystal that really has none."], "caution": "The crystal's structure or ground state is in some doubt; see the notes after the results.", "values": {"refractive_index_at_long_wavelengths": 1.48, "electronic_permittivity": 2.18, "refractive_index_at_589_nm": 1.49, "refractive_index_at_589_nm_by_polarisation": {"across c": 1.48, "along c": 1.5}, "birefringence_at_long_wavelengths": 0.023, "birefringence_at_589_nm": 0.023, "abbe_number": 66, "onset_of_direct_absorption_at_1_per_μm_eV": 4.96, "onset_above_band_gap_eV": 1.0, "onset_of_direct_absorption_at_10_per_μm_eV": 7.62, "direct_absorption_at_589_nm_per_μm": 0, "efficiency_of_an_ideal_solar_cell_0.5_μm_thick_by_direct_absorption_percent": 0.0}, "structure": {"cell": {"a": 5.179, "c": 10.592}, "sites": [["Sr", "2a", 0, 0, 0], ["Cd", "2a", 0, 0, 0.3315], ["Mn", "2a", 0, 0, 0.6668], ["F", "4c", 0.1768, 0.1768, 0.5057], ["F", "4c", 0.1968, 0.1968, 0.8163], ["F", "4c", 0.2104, 0.2104, 0.1764]], "relaxed_in": "r²SCAN+U (U = 1.7 eV on Mn)", "starting_structure": "a calculated one from the Alexandria database"}, "ground_state": {"method": "r²SCAN+U", "program": "dft", "energy_above_hull_meV_per_atom": 71, "magnetic_order": "ferromagnetic", "kind_of_order_is_decided_in_this_method": false}, "notes_on_the_results": {"notes": ["Every transition is moved up by 1.16 eV, which makes the least direct gap 4.06 eV, as in HSE06. The band gap in HSE06 is 3.96 eV, and without phonons nothing is absorbed between the two.", "The transition across r²SCAN+U's least direct gap, at Γ, is forbidden or nearly so: its Kane energy 2|p|²/m is under 0.01 eV. No transition at that point up to 3.0 eV higher has a mean Kane energy of 1 eV.", "Direct absorption that is under 1 per μm, but can still matter in a thick piece, begins at the least direct gap of 4.06 eV.", "Some polarisation reaches 1 per μm at 4.88 eV, and at 5.15 eV all of them do, a spread of 0.28 eV. By axis, it is first reached at 4.88 eV across c and 5.15 eV along c.", "Up to 11 eV, the mean ε₂, smoothed by 0.1 eV, has peaks of 0.24 at 6.0 eV and 1.7 at 10.4 eV.", "The remaining notes are on the crystal's structure and ground state.", "The magnetic order is undecided, since the lowest states are too close to rank with confidence.", "The gap depends on the order: in r²SCAN+U and on the same k-points, another state, with opposed spins and no net moment, has a gap that is 0.18 eV wider."]}, "run_times": {"this_property": ["HSE06 single point with band energies (18 atoms, 32 k-points, bands at 1 k-point, spin-polarised): 29 s on 16 vCPUs (AMD EPYC).", "r²SCAN+U single point with independent-particle optics (18 atoms, 128 k-points, 171 bands, k·p interpolation between the k-points, spin-polarised): 4.4 min on 4 vCPUs (Intel Xeon).", "r²SCAN+U single point with independent-particle optics (18 atoms, 128 k-points, 1 k-point for the optics, 50 empty bands, spin-polarised): 2.7 min on 4 vCPUs (Intel Xeon).", "Together these used 36 vCPU-minutes."]}}